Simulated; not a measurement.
{"formula": "La2O3", "space_group": "P-3m1", "property": "point defect", "of": {"defect": "interstitial F"}, "method": {"name": "r²SCAN supercell at one k-point, searched from several starting structures in PBEsol, corrected for its size, and set against HSE06's band edges, with the energies of the states that are stable or nearly so from a larger supercell of 120 atoms", "program": "VASP 6.6.1, with our DFT code for the band edges and the permittivity, and pydefect 0.10.1 for the correction", "known_error": "This sort of defect wasn't checked systematically, but donors' levels deeper than 0.1 eV were 0.4 eV from measured ones on average, and anion vacancies' 0.6 eV; formation energies were 0.5 eV off for Schottky and Frenkel pairs, nearly all in halides, and a like calculation of neutral oxygen vacancies was 0.8 eV off; those tests had no larger supercell."}, "notes": ["Charges from +3 to −1 were calculated, in a supercell of 60 atoms whose images lie 10.0 Å apart. There, at one mean-value k-point, away from Γ, VASP relaxed 19 defect structures with PBEsol, and then, with r²SCAN, the best at each charge that the defect held. A relaxation stops, often at its first step in the second functional, once it is predicted to gain under 4 meV more in the first or 8 meV in the second, and that gain is counted. One that runs out of steps may have up to 50 meV left. The size correction (after Kumagai and Oba) uses a static permittivity of 26 to 27 by axis.", "The remaining notes are on the crystal's structure and ground state.", "The gap in r²SCAN is typically 20 to 30% too narrow, by our tests."], "caution": "Some of these results are doubtful; see the notes after them.", "values": {"host_band_gap_eV": 5.29, "stable_charges": [1, -1], "transition_levels": [{"charges": "+1/-1", "above_valence_band_eV": 1.31, "below_conduction_band_eV": 3.97}], "formation_energy_with_fermi_level_at_valence_band_top_eV": {"+1": 0.33, "-1": 2.96}, "formation_energy_with_fermi_level_in_mid_gap_eV": 0.31, "growth_for_these_energies": {"favours_the_defect": "most", "chemical_potentials_from_elements_at_0_K_eV": {"F": -3.82}, "in_equilibrium_with": ["O₂ gas at 1000 K and 1 bar", "solid LaOF from the Materials Project"]}}, "structure": {"cell": {"a": 3.935, "c": 6.126}, "sites": [["La", "2d", "1/3", "2/3", 0.2461], ["O", "1a", 0, 0, 0], ["O", "2d", "1/3", "2/3", 0.6461]], "relaxed_in": "r²SCAN", "starting_structure": "a calculated one from the Materials Project"}, "ground_state": {"method": "r²SCAN", "program": "our DFT code", "energy_above_hull_meV_per_atom": 0, "magnetic_order": "none"}, "notes_on_the_results": {"notes": ["Aligned by the mean electrostatic potential, HSE06's valence-band top lies 0.69 eV below r²SCAN's, and its conduction-band bottom 0.36 eV above r²SCAN's, whose gap is 4.24 eV with the supercell's settings. Unless it is said below, a deep level stays put while those edges move, so its depth changes by that edge's shift.", "With r²SCAN, VASP also relaxed the states that are stable or nearly so in a larger supercell, of 120 atoms whose images lie 13.6 Å apart, and corrected them likewise. That changed their energies by +0.02 eV at +1, −0.01 eV at 0 and 0.00 eV at −1. The results include those changes, while the structures and any other state's energy are the first cell's. Counting from the valence-band top, the first cell alone gave (+1/−1) at 1.33 eV.", "The level (+1/−1) takes more than one electron at once (negative U), and there the charge 0 lies 0.58 eV higher with its hole self-trapped (and its self-interaction taken out).", "At a charge of −1, it has 8 O at 2.57 to 3.04 Å and 6 La at 2.65 to 2.68 Å. At a charge of +1, it has 6 La at 2.56 to 3.11 Å and 4 O at 2.65 to 3.04 Å, and one O atom has moved 2.3 Å away from it.", "From its element at 0 K, whatever else that would form, it costs 3.82 eV less.", "Much of the conduction-band bottom lies on La, whose 4f levels r²SCAN misplaces, so the defect's levels are less sure than usual.", "These further numbers aren't settled. The distortion that traps the hole costs 1.12 eV, so that its light would peak at 3.44 eV.", "With the Fermi level at the valence-band top, the formation energy is 2.22 eV at a charge of 0. By these runs that charge is never stable.", "F₂ and O₂ are taken as no richer than at 1000 K and 1 bar, and all else is at 0 K. With the Fermi level less than 2.33 eV below the conduction-band bottom its energy is below zero, so it would form until it had pushed the Fermi level back.", "Only its likeliest places were calculated, so a lower one may have been missed. At a charge of +1 it has pushed one O so far that it may have taken that atom's site, and left that atom as the interstitial. The two may then cost less apart. Only the nearest neighbours are listed, so longer bonds may be left out. HSE06 often makes so wide a gap too narrow, by a few tenths of an eV or, in the widest, by over 2 eV, so levels may lie further from one edge or both than is given, and one just inside the true gap may be missed. The edges' error also passes into the formation energies of charged states, and of those with a shallow or localised carrier.", "The functionals r²SCAN and HSE06 agree that this defect can turn positive (a donor level) or negative (an acceptor level), but not on its charges: in r²SCAN it is stable at a charge of +1 and −1; in HSE06 at +2, +1 and −1. A level counts here however deep it is, and needn't dope the crystal. Further charges may be stable in HSE06. The one level that can be compared is (+1/−1): r²SCAN and HSE06 put it 25% and 28% of the way up their gaps, and differ by 3% of the gap. These results aren't independent: the hybrid starts from r²SCAN's structures and spins and tries no other charge, and r²SCAN takes HSE06's band edges. The defect wasn't calculated in DD-RSH-CAM."]}, "run_times": {"this_property": ["Our DFT code, r²SCAN single point (5 atoms, 144 k-points): 5 s on 4 vCPUs (AMD EPYC).", "Our DFT code, HSE06 single point with band energies (5 atoms, 75 k-points, bands at 7 k-points): 27 s on 16 vCPUs (AMD EPYC).", "Our DFT code, r²SCAN single point with band energies (5 atoms, 288 k-points, bands at 4 k-points): 5 s on 4 vCPUs (AMD EPYC).", "Our DFT code, r²SCAN DFPT Γ-point phonons, permittivity and Born charges with their ground state (5 atoms, 144 k-points, further k-points of its own for the field's response): 17 s on 4 vCPUs (AMD EPYC).", "pydefect, finite-size charge corrections, 32 runs: 2 to 5 s each on 4 vCPUs (AMD EPYC), summing to 76 s.", "Its runs, timed or not, include those on the perfect crystal, and any on an element, but not those behind its hull of competing phases."]}}